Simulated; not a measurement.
{"formula": "MgPdPt2O6", "space_group": "Cmmm", "property": "point defect", "of": {"defect": "Pt on Pd's site"}, "method": {"name": "HSE06 supercell at one k-point, with the atoms held where r²SCAN left them after a search in PBEsol, and corrected for its size", "program": "VASP 6.6.1, with our DFT code for the band gap and the permittivities, and pydefect 0.10.1 for the correction"}, "notes": ["Charges from +4 to 0 were calculated, in a supercell of 80 atoms whose images lie 9.5 Å apart. There, at one mean-value k-point, away from Γ, VASP relaxed ten defect structures with PBEsol, and then, with r²SCAN, the best at each charge that the defect held. A relaxation stops, often at its first step in the second functional, once it is predicted to gain under 4 meV more in the first or 8 meV in the second, and that gain is counted. One that runs out of steps may have up to 50 meV left. The size correction (after Kumagai and Oba) uses a static permittivity of 11.5 to 13.6 by axis.", "Each charge's spin was chosen at a k-point that splits degenerate levels, and in PBEsol unless another came close there, so a higher one may be the true one. Only the nearest neighbours are listed, so longer bonds may be left out."], "caution": "Some of these results are doubtful; see the notes after them.", "values": {"host_band_gap_eV": 2.17, "stable_charges": [0], "further_charges_may_be_stable": true, "transition_levels": []}, "structure": {"cell": {"a": 7.079, "b": 9.92, "c": 3.17}, "sites": [["Mg", "2a", 0, 0, 0], ["Pd", "2b", 0.5, 0, 0], ["Pt", "4f", 0.25, 0.25, 0.5], ["O", "4j", 0, 0.1482, 0.5], ["O", "8p", 0.2125, 0.3723, 0]], "relaxed_in": "r²SCAN", "starting_structure": "a calculated one from the Open Quantum Materials Database"}, "ground_state": {"method": "r²SCAN", "program": "our DFT code", "energy_above_hull_meV_per_atom": 0, "magnetic_order": "none"}, "notes_on_the_results": {"notes": ["VASP then ran HSE06 on one of the defect's structures and on the perfect cell, with the atoms held. Those are the states that were stable in r²SCAN or might become so, with any other spin that lay lowest in PBEsol but that neither of the two could hold, and the hybrid hasn't tested any other charge. The valence-band top is the perfect cell's highest level, moved by r²SCAN's step from its k-point to the true top, and the gap of 2.2 eV is HSE06's by our DFT code. These values leave out spin–orbit coupling, which hardly changes the ground state's gap.", "The defect is neutral at every Fermi level, with no level found in the gap. No positive state was found to be stable in the gap. No negative state was found to be stable in the gap.", "Counting from the valence-band top, the study from r²SCAN's energies, in the same gap, has no level in the gap.", "At a charge of 0, it has 4 O at 1.97 Å, where Pd had 4 O at 1.97 Å.", "Where Pt has a partly filled d or f shell, its levels are less sure, since its structures and spins come from semilocal functionals, and a hybrid too can misplace such a shell. No run was made at a negative charge, since the search stops where PBEsol shows no level of the defect's own for more electrons, so such a state isn't ruled out.", "The remaining notes are on the crystal's structure and ground state.", "In our tests on compounds of Rh, Ir, Pd, Pt or Au with oxygen or a halogen, so narrow a gap in r²SCAN was typically 45 to 65% narrower than HSE06's, which may itself be too wide."], "on_the_method": {"known_error": "This sort of defect wasn't checked systematically, but donors' levels deeper than 0.1 eV were 0.3 eV from measured ones on average, and anion vacancies' 0.5 eV."}}, "run_times": {"this_property": ["Our DFT code, r²SCAN single point (10 atoms, 105 k-points): 7 s on 4 vCPUs (AMD EPYC).", "Our DFT code, HSE06 single point with band energies (10 atoms, 150 k-points, bands at 5 k-points): 94 s on 16 vCPUs (AMD EPYC).", "Our DFT code, r²SCAN single point with band energies (10 atoms, 150 k-points, bands at 4 k-points): 8 s on 4 vCPUs (AMD EPYC).", "Our DFT code, r²SCAN DFPT Γ-point phonons, permittivity and Born charges with their ground state (10 atoms, 240 k-points, further k-points of its own for the field's response): 43 s on 16 vCPUs (AMD EPYC).", "pydefect, finite-size charge corrections, 8 runs: 2 s each on 4 vCPUs (Intel Xeon), summing to 16 s.", "Its runs, timed or not, include those on the perfect crystal, and the semilocal search for the defect's structures."]}}